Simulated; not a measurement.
{"formula": "V2RhIrGe2", "space_group": "Pm", "property": "Mössbauer parameters", "of": {"nucleus": "193Ir"}, "method": {"name": "r²SCAN", "program": "dft", "known_error": "These runs use's own PAW data, which differ from the ground state's."}, "notes": ["Spin–orbit coupling is left out, which can move the gradients at and beside Ir. In our tests it moved some heavy elements' by next to nothing, and Bi's in Bi₂Se₃ by over half.", "Where the asymmetry is near 1, the signs and Vzz's axis say little.", "The remaining notes are on the crystal's structure and ground state.", "In an intermetallic compound, boride, carbide or silicide of a transition metal, the gap in r²SCAN can be too wide as well as too narrow."], "values": {"sites": {"Ir1": {"isomer_shift_mm_per_s": 1.47, "quadrupole_splitting_mm_per_s": 0.12, "Vzz_1e21_V_per_m2": 0.68, "asymmetry": 0.82, "Vzz_axis": "along its bonds to Ge and V"}, "Ir2": {"isomer_shift_mm_per_s": 1.48, "quadrupole_splitting_mm_per_s": -0.15, "Vzz_1e21_V_per_m2": -0.99, "asymmetry": 0.15, "Vzz_axis": "at 43° to its shortest bond (to V)"}, "Ir3": {"isomer_shift_mm_per_s": 1.51, "quadrupole_splitting_mm_per_s": -0.15, "Vzz_1e21_V_per_m2": -0.94, "asymmetry": 0.35, "Vzz_axis": "at 54° to its shortest bond (to V)"}, "Ir4": {"isomer_shift_mm_per_s": 1.48, "quadrupole_splitting_mm_per_s": 0.1, "Vzz_1e21_V_per_m2": 0.59, "asymmetry": 0.92, "Vzz_axis": "along its bonds to Ge and V"}}, "mean_isomer_shift_mm_per_s": 1.48}, "structure": {"cell": {"a": 7.076, "b": 4.085, "c": 13.546, "beta": 100.03}, "sites": [["V", "1a", 0, 0, 0], ["V", "1a", 0.25, 0, 0.749], ["V", "1a", 0.5, 0, 0.4989], ["V", "1a", 0.7497, 0, 0.249], ["V", "1b", 0.2499, 0.5, 0.2489], ["V", "1b", 0.5003, 0.5, 0.0001], ["V", "1b", 0.7495, 0.5, 0.749], ["V", "1b", 0.9995, 0.5, 0.4988], ["Rh", "1a", 0.0622, 0, 0.1872], ["Rh", "1a", 0.5625, 0, 0.6864], ["Rh", "1a", 0.8121, 0, 0.4361], ["Rh", "1b", 0.5629, 0.5, 0.1873], ["Ir", "1a", 0.3126, 0, 0.9372], ["Ir", "1b", 0.0619, 0.5, 0.6863], ["Ir", "1b", 0.3123, 0.5, 0.4362], ["Ir", "1b", 0.8124, 0.5, 0.937], ["Ge", "1a", 0.1225, 0, 0.3734], ["Ge", "1a", 0.3754, 0, 0.1258], ["Ge", "1a", 0.6244, 0, 0.8732], ["Ge", "1a", 0.8722, 0, 0.6228], ["Ge", "1b", 0.1251, 0.5, 0.8743], ["Ge", "1b", 0.3772, 0.5, 0.6246], ["Ge", "1b", 0.6269, 0.5, 0.374], ["Ge", "1b", 0.8754, 0.5, 0.1257]], "relaxed_in": "r²SCAN", "starting_structure": "a calculated one from the Open Quantum Materials Database"}, "ground_state": {"method": "r²SCAN", "program": "dft", "energy_above_hull_meV_per_atom": 20, "magnetic_order": "none"}, "notes_on_the_results": {"notes": ["The parameters are for atoms at rest. Velocities are for the γ ray of 73 keV. The splitting has the sign of eQVzz, for the ground level's tabulated quadrupole moment Q of +751 mb (Stone, IAEA, INDC(NDS)-0833, 2021). A site's number counts its element's sites in the structure's order.", "By Löwdin's projections in the DFT code, Ir1's d orbitals hold 7.98 electrons, and dxy + dx²−y² − (dxz + dyz)/2 − dz² is +0.01, with z along the axis of Vzz; Ir2's d orbitals hold 7.97 electrons, and dxy + dx²−y² − (dxz + dyz)/2 − dz² is 0.00, with z along the axis of Vzz; Ir3's d orbitals hold 7.97 electrons, and dxy + dx²−y² − (dxz + dyz)/2 − dz² is 0.00, with z along the axis of Vzz. These counts move charge from anions to cations, so they compare only between sites with like neighbours, and to about 0.03 electron. A positive imbalance makes Vzz more positive, but uneven p orbitals, which aren't counted, often outweigh it.", "The isomer shift is against Ir metal, from the density at the nucleus by a straight line that is fitted to the measured shifts of 7 sites. So few sites make the known error itself unsure, and five of them are complex ions, which we calculated in salts of our own choice."]}, "run_times": {"this_property": ["r²SCAN single point with electric field gradients (24 atoms, 120 k-points): 81 s on 4 vCPUs (Intel Xeon).", "r²SCAN single point (24 atoms, 120 k-points): 1.9 min on 16 vCPUs (Intel Xeon).", "Together these used 36 vCPU-minutes."]}}